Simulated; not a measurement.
{"formula": "MgNi2IrC", "space_group": "P4/mmm", "property": "plasma frequency and Fermi velocity", "method": {"name": "r²SCAN", "program": "The DFT code and BoltzTraP2 26.3.1", "known_error": "In our tests on 28 metals, its plasma frequencies missed the measured ones by 13% in the median and were mostly too high, most of all in the magnets Fe and FeSn, at 1.7 and 2.6 times the measured."}, "notes": ["BoltzTraP2 interpolated the bands from 565 irreducible k-points. The sums over the Fermi surface are at 300 K, without spin–orbit coupling. The plasma frequency is Drude's, unscreened. All electrons are taken to have one mean free path λ, which isn't calculated. Correlations that make electrons heavier are left out.", "These are the figures of the magnetic order that is given, and can change much with that order."], "caution": "The crystal's structure or ground state is in some doubt; see the notes after the results.", "structure": {"cell": {"a": 3.864, "c": 3.956}, "sites": [["Mg", "1a", 0, 0, 0], ["Ni", "2e", 0, 0.5, 0.5], ["Ir", "1c", 0.5, 0.5, 0], ["C", "1d", 0.5, 0.5, 0.5]], "relaxed_in": "r²SCAN", "starting_structure": "a calculated one from the Alexandria database"}, "values": {"plasma_frequency_eV": 3.72, "rms_fermi_velocity_1e5_m_per_s": 4.44, "resistivity_times_mean_free_path_1e-16_ohm_m2": 18.6, "lowest_plasma_frequency_eV": 3.57, "highest_plasma_frequency_eV": 4.01, "resistivity_times_mean_free_path_along_best_axis_1e-16_ohm_m2": 13.7, "resistivity_times_mean_free_path_along_worst_axis_1e-16_ohm_m2": 22.7}, "ground_state": {"method": "r²SCAN", "program": "dft", "energy_above_hull_meV_per_atom": 49, "magnetic_order": "antiferromagnetic"}, "notes_on_the_results": {"notes": ["The plasma frequency is 3.57 eV in the ab plane and 4.01 along c, with a root mean square of 3.72. On their own k-mesh, these sums have 0.32 states per eV and atom at the Fermi level.", "The resistivity times λ is 22.7 × 10⁻¹⁶ Ω m² in the ab plane and 13.7 along c, with a harmonic mean of 18.6.", "The remaining notes are on the crystal's structure and ground state.", "Only some starts reach its moments, and DFT often gives such a metal moments that the real one lacks, so this one's may not be real."]}, "run_times": {"this_property": ["r²SCAN single point with band energies, 3 runs (5 atoms, 1,458 k-points, spin-polarised): from 10 s (bands at 221 k-points) to 13 s (bands at 320 k-points) on 16 vCPUs (AMD EPYC), summing to 35 s.", "BoltzTraP2, band interpolation and Boltzmann transport, 2 runs (5 atoms, 6 bands): 9 s (221 irreducible k-points) and 13 s (565 irreducible k-points) on 4 vCPUs (AMD EPYC).", "Together these used 11 vCPU-minutes."]}}